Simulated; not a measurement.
{"material": "amorphous HfAl₂O₅", "defect": "C in place of Al", "method": "These results are calculated by density functional theory, in the hybrid HSE06 unless a key names another functional. The film is modelled by 6 periodic cells, with no surface, which were chosen from 8 for a low energy and a wide gap. First the learned potential PET-MAD-S 1.6 quenched them from the melt at about 70 K/ps, with springs to keep hot anions from pairing. r²SCAN then aged each by keeping whichever of over 100 local disturbances lowered it, and r²SCAN+rVV10 relaxed it to zero stress. Plain r²SCAN then relaxed its atoms once more. Each site is a random Al atom of a cell. The film only relaxes about the defect, and isn't melted or annealed with it, so an impurity that was there during growth may be bonded otherwise. Our plane-wave PAW DFT code relaxed each charge at fixed volume and spin, first in r²SCAN (500 eV) from distorted starts and from the neighbouring charges' structures, and then in HSE06 (450 eV) from the best of those, at the k-point (¼, ¼, ¼), with Γ too for the band edges. Spin–orbit coupling and zero-point motion are left out. Charged cells have Kumagai and Oba's correction, and vertical levels that of Gake et al., both in our own code, with the film's dielectric constants from perturbation theory in r²SCAN, at Γ in one to three of its cells.", "known_error": "In our tests, mostly on vacancies, H and main-group guests in oxides and nitrides, a site's thermodynamic level in HSE06 moved by 0.05 eV in VASP at the same structures (root mean square), by 0.2 in a cell four times as large, and by 0.2 with 60% more starts, which moved a mean of six sites by 0.1. Most hardly moved, and a few by 1 eV or more. Those starts moved HSE06's vertical levels by 0.4 eV, and formation energies in both HSE06 and r²SCAN by 0.2, apart from two sites in Si₃N₄. Where we compared them, HSE06's gaps of such cells lay from about 1.5 eV under measured ones (SiO₂ and AlN) to about 1 over (Nb₂O₅), so whether a level near an edge is in a real film's gap isn't settled.", "check_against_measurements": "In HSE06, eleven vertical levels in amorphous oxides were 0.9 eV from measured absorption, photoemission and detrapping energies (root mean square), which misses our bar of 0.6, though an absorption also has the attraction that these leave out. The error in a change was 1.2 eV, against 2.1 for predicting none. HSE06's thermodynamic levels in two silicate glasses failed against redox potentials in melts: under 80% of pairs were in order, and changes were worse than predicting none. A melt compensates each charge and these cells don't, and the errors follow the defect's charge, by about 1 eV for each unit.", "definitions": "A level is the Fermi level at which two relaxed charges are equal in energy, whatever barrier lies between them. A vertical level keeps the atoms of its first charge, and has no attraction between electron and hole. Each method's edges are its own highest filled and lowest empty levels of the same cell with nothing added. They can be tail states, and they and the film's own traps can lie on the miscoordinated atoms that a fast quench leaves. U is the level at which a charge gains an electron less that at which it loses one. It is given only at sites where every carrier is on or beside the defect, and the spin on the C changes in both steps with no bond between anions made or broken, so its mean needn't be the difference of the mean levels. A carrier counts as spread if under about half of it lies in a sphere of 15 atoms' volume. So small a cell can't hold a shallow, hydrogen-like state. A state with no unpaired electron is spin-restricted. Each method has its own state of each charge, which is the lowest that it found, except that one with a spread carrier has to be 0.7 eV lower to count, and one with a carrier trapped elsewhere 0.5 eV. Charges that weren't tried can be lower, as the film itself can trap further carriers. A bond is any contact within 0.45 Å of the covalent radii's sum that no third atom bridges at over 80°. Formation energies have the Fermi level at the method's own valence edge, and exchange atoms with graphite and fcc Al. They leave out what the glass itself gained, where undoing the defect shows a gain. If the C held all the change, its formal valence would be the charge plus 3. An atom's spin or share is that in its Voronoi cell.", "charges_tried": ["+1", "0", "−1"], "site": "3 of 6", "place_angstrom": [9.76, 1.92, 10.57], "bonds_of_the_Al_that_was_there_in_r2scan": "O at 1.76, O at 1.78, O at 1.80, O at 1.81, O at 1.95 Å", "the_host_cells_atoms_by_number_of_bonds_in_r2scan": {"Al": {"4": 9, "5": 15, "6": 4}, "Hf": {"6": 4, "7": 8, "8": 2}, "O": {"2": 1, "3": 47, "4": 22}}, "structure_before_relaxing_made_from_the_r2scan_host": {"lattice_angstrom": [[10.481, 0.263, -0.038], [0.264, 10.59, -0.136], [-0.039, -0.135, 10.837]], "positions_angstrom": {"Al1": [2.54, 3.18, 4.39], "Al2": [7.61, 3.88, 3.61], "Al3": [4.09, 4.8, 6.17], "Al4": [2.14, 8.14, 10.09], "Al5": [4.67, 5.15, 3.28], "Al6": [1.59, 0.49, 8.94], "Al7": [3.72, 10.26, 3.5], "Al8": [9.7, 6.68, 6.04], "Al9": [6.31, 9.16, 2.06], "Al10": [3.95, 3.42, 10.56], "Al11": [9.69, 4.06, 1.84], "Al12": [10.24, 7.91, 8.89], "Al13": [7.59, 6.3, 1.47], "Al14": [4.96, 1.39, 8.42], "Al15": [0.6, 8.87, 3.81], "Al16": [2.54, 2.82, 7.79], "Al17": [7.03, 5.8, 5.54], "Al18": [2.71, 5.88, 8.88], "Al19": [3.35, 7.82, 2.44], "Al20": [9.65, 8.5, 0.91], "Al21": [8.26, 8.24, 3.76], "Al22": [1.1, 8.61, 6.72], "Al23": [0.82, 0.79, 4.53], "Al24": [1.73, 5.48, 1.15], "Al25": [1.81, 6.0, 4.28], "Al26": [3.59, 10.35, 6.35], "Al27": [10.05, 3.88, 5.13], "Hf28": [7.59, 8.49, 7.12], "Hf29": [4.67, 6.72, 10.85], "Hf30": [1.92, 1.95, 1.38], "Hf31": [9.55, 1.03, 7.12], "Hf32": [7.17, 3.52, 10.49], "Hf33": [4.58, 7.74, 7.24], "Hf34": [7.5, 0.05, 9.79], "Hf35": [8.48, 0.85, 2.29], "Hf36": [7.74, 6.49, 9.3], "Hf37": [5.11, 1.92, 2.23], "Hf38": [4.42, 10.18, 0.06], "Hf39": [10.28, 4.29, 8.42], "Hf40": [7.05, 3.12, 7.06], "Hf41": [6.4, 0.3, 5.38], "O42": [5.92, 7.19, 5.9], "O43": [7.96, 4.56, 1.71], "O44": [9.86, 8.2, 7.03], "O45": [2.31, 8.97, 3.36], "O46": [3.54, 5.99, 7.27], "O47": [9.78, 6.16, 9.02], "O48": [5.51, 3.45, 0.78], "O49": [1.46, 7.47, 8.39], "O50": [1.8, 4.37, 8.51], "O51": [10.19, 2.38, 1.48], "O52": [0.83, 7.2, 5.14], "O53": [5.82, 8.59, 0.39], "O54": [3.98, 3.45, 3.28], "O55": [5.61, 10.54, 9.31], "O56": [8.08, 6.46, 7.06], "O57": [5.83, 0.27, 1.38], "O58": [9.23, 0.88, 9.25], "O59": [10.29, 5.06, 6.48], "O60": [0.83, 10.07, 7.77], "O61": [8.57, 6.69, 4.64], "O62": [2.51, 3.87, 0.84], "O63": [0.13, 5.12, 1.5], "O64": [9.0, 2.91, 7.6], "O65": [8.76, 10.03, 0.68], "O66": [7.3, 4.57, 8.74], "O67": [1.02, 1.2, 10.51], "O68": [7.99, 1.82, 0.42], "O69": [9.35, 3.62, 10.21], "O70": [10.23, 0.31, 3.19], "O71": [5.78, 4.56, 6.37], "O72": [2.15, 6.3, 10.61], "O73": [7.14, 7.6, 2.54], "O74": [0.38, 8.28, 10.57], "O75": [5.58, 1.7, 6.75], "O76": [7.02, 2.29, 3.01], "O77": [7.91, 10.47, 7.52], "O78": [7.94, 1.5, 5.73], "O79": [4.77, 8.89, 3.0], "O80": [2.9, 8.75, 6.54], "O81": [3.98, 2.82, 8.86], "O82": [4.47, 6.33, 1.99], "O83": [0.94, 2.09, 8.15], "O84": [2.09, 6.49, 2.61], "O85": [7.81, 9.14, 5.25], "O86": [3.59, 5.64, 4.64], "O87": [0.47, 9.8, 5.34], "O88": [3.74, 1.65, 11.16], "O89": [6.23, 7.64, 8.49], "O90": [0.09, 1.95, 5.62], "O91": [8.02, 4.15, 5.43], "O92": [2.73, 9.84, 9.73], "O93": [4.16, 5.06, 9.86], "O94": [9.83, 8.37, 2.75], "O95": [8.5, 8.55, 9.11], "O96": [3.12, 0.86, 7.83], "O97": [5.28, 9.72, 6.41], "O98": [4.96, 0.77, 4.01], "O99": [6.61, 2.11, 9.07], "O100": [3.21, 0.46, 2.07], "O101": [6.57, 5.88, 0.04], "O102": [3.09, 3.32, 6.12], "O103": [1.64, 2.03, 3.42], "O104": [3.3, 8.44, 0.77], "O105": [1.22, 4.37, 4.44], "O106": [2.6, 0.41, 5.05], "O107": [7.59, 10.04, 3.11], "O108": [8.67, 7.14, 0.4], "O109": [3.78, 7.56, 9.22], "O110": [6.33, 5.11, 3.8], "O111": [9.38, 3.67, 3.52], "C112": [9.76, 1.92, 10.57]}}, "gap_in_hse06_ev": 5.73, "gap_in_r2scan_ev": 4.53, "levels": [{"charges": "+1/0", "above_valence_edge_in_hse06_ev": 4.78, "below_conduction_edge_in_hse06_ev": 0.95, "above_valence_edge_in_r2scan_ev": 3.81}, {"charges": "0/−1", "above_valence_edge_in_hse06_ev": 2.88, "below_conduction_edge_in_hse06_ev": 2.85, "above_valence_edge_in_r2scan_ev": 2.0}, {"charges": "+1/−1", "above_valence_edge_in_hse06_ev": 3.83, "below_conduction_edge_in_hse06_ev": 1.9, "above_valence_edge_in_r2scan_ev": 2.91}], "vertical_levels": [{"from_charge": "0", "to_charge": "+1", "above_valence_edge_in_hse06_ev": 2.24, "below_conduction_edge_in_hse06_ev": 3.49}, {"from_charge": "−1", "to_charge": "0", "above_valence_edge_in_hse06_ev": 0.25, "below_conduction_edge_in_hse06_ev": 5.48}], "u_by_charge_in_hse06_ev": {"0": -1.9}, "states_in_hse06": [{"charge": "+1", "unpaired_electrons": 0, "lowest_of_the_charges_tried_at_fermi_levels": "below 3.83 eV", "formation_energy_in_r2scan_ev": 3.46, "correction_included_in_hse06_ev": 0.06, "bonds_of_the_added_C": "O at 1.23, O at 1.30, O at 1.30 Å", "unpaired_electrons_tried_in_either_method": [0], "starts": {"HSE06": 1, "r²SCAN": 8}, "largest_force_ev_per_angstrom": 0.038, "relaxed_positions_of_atoms_that_moved_over_0.15_angstrom": {"Al1": [2.56, 3.44, 4.41], "Al2": [7.65, 3.8, 3.46], "Al3": [4.34, 5.01, 6.07], "Al6": [1.78, 0.49, 8.77], "Al10": [4.13, 3.45, 10.45], "Al11": [9.61, 3.78, 1.46], "Al16": [2.56, 3.03, 7.72], "Al23": [0.9, 0.9, 4.46], "Al26": [3.67, 10.27, 6.25], "Hf28": [7.75, 8.74, 7.32], "Hf30": [2.08, 2.31, 1.46], "Hf31": [9.76, 1.01, 6.98], "Hf34": [7.51, 0.23, 10.08], "Hf35": [8.51, 0.99, 2.41], "Hf39": [10.19, 4.27, 8.55], "Hf40": [7.14, 2.91, 7.09], "Hf41": [6.39, 0.27, 5.22], "O42": [5.46, 6.63, 5.77], "O43": [8.08, 4.7, 1.84], "O51": [10.33, 1.82, 1.11], "O54": [3.89, 3.4, 3.1], "O55": [5.73, 10.57, 9.4], "O56": [7.97, 6.6, 7.0], "O58": [9.68, 0.92, 9.9], "O59": [10.17, 5.05, 6.61], "O62": [2.87, 4.02, 0.72], "O63": [0.72, 4.12, 1.61], "O64": [9.08, 2.75, 7.74], "O66": [7.54, 4.56, 8.7], "O67": [1.21, 1.46, 10.39], "O68": [7.76, 1.9, 0.61], "O69": [9.32, 3.77, 10.49], "O71": [5.96, 4.33, 6.34], "O75": [5.67, 1.52, 6.79], "O76": [6.87, 2.2, 3.17], "O77": [8.32, 10.64, 7.9], "O83": [1.12, 2.01, 7.95], "O84": [1.92, 6.47, 2.56], "O86": [3.42, 5.41, 4.49], "O89": [6.27, 7.74, 8.37], "O91": [8.23, 4.13, 5.15], "O93": [4.27, 5.09, 9.71], "O95": [8.53, 8.5, 9.25], "O96": [3.32, 0.62, 7.83], "O97": [5.36, 9.58, 6.26], "O102": [3.18, 3.45, 6.09], "O103": [1.71, 2.17, 3.47], "O105": [1.01, 4.43, 4.46], "O108": [8.82, 7.09, 0.5], "O110": [6.28, 4.97, 3.76], "O111": [9.23, 2.93, 3.01], "C112": [10.48, 1.42, 10.69]}}, {"charge": "0", "unpaired_electrons": 1, "carriers": "on or beside the defect", "formation_energy_in_r2scan_ev": 7.27, "bonds_of_the_added_C": "O at 1.31, O at 1.37, O at 1.37 Å", "atoms_with_most_spin": [{"atom": "C112", "spin": 0.62}, {"atom": "O58", "spin": 0.11, "from_the_added_atom_angstrom": 1.3, "bonds": "C at 1.31, Hf at 2.09, Hf at 2.84 Å"}], "unpaired_electrons_tried_in_either_method": [1], "starts": {"HSE06": 1, "r²SCAN": 16}, "largest_force_ev_per_angstrom": 0.041, "relaxed_positions_of_atoms_that_moved_over_0.15_angstrom": {"Al1": [2.55, 3.42, 4.39], "Al2": [7.64, 3.81, 3.45], "Al3": [4.32, 5.02, 6.06], "Al6": [1.74, 0.51, 8.83], "Al10": [4.1, 3.44, 10.46], "Al11": [9.6, 3.7, 1.4], "Al16": [2.57, 3.0, 7.71], "Al23": [0.89, 0.91, 4.45], "Hf28": [7.76, 8.73, 7.32], "Hf30": [1.99, 2.27, 1.4], "Hf31": [9.74, 1.02, 7.01], "Hf34": [7.6, 0.28, 10.05], "Hf35": [8.52, 1.01, 2.41], "Hf39": [10.23, 4.22, 8.54], "Hf40": [7.12, 2.94, 7.08], "Hf41": [6.38, 0.28, 5.22], "O42": [5.46, 6.66, 5.78], "O43": [8.07, 4.67, 1.82], "O51": [10.25, 1.88, 1.13], "O56": [7.97, 6.59, 6.99], "O58": [9.55, 0.99, 9.84], "O59": [10.19, 5.04, 6.59], "O62": [2.85, 4.0, 0.75], "O63": [0.67, 4.13, 1.59], "O64": [9.06, 2.79, 7.7], "O67": [1.18, 1.42, 10.39], "O68": [7.72, 1.93, 0.64], "O69": [9.26, 3.82, 10.44], "O71": [5.93, 4.33, 6.3], "O75": [5.65, 1.53, 6.79], "O76": [6.85, 2.22, 3.17], "O77": [8.3, 10.63, 7.83], "O83": [1.08, 2.04, 7.96], "O84": [1.91, 6.47, 2.55], "O86": [3.42, 5.46, 4.49], "O89": [6.27, 7.73, 8.37], "O91": [8.22, 4.15, 5.16], "O93": [4.27, 5.09, 9.74], "O96": [3.27, 0.69, 7.82], "O97": [5.33, 9.6, 6.27], "O102": [3.16, 3.45, 6.08], "O105": [1.01, 4.42, 4.44], "O108": [8.82, 7.1, 0.5], "O111": [9.23, 2.95, 3.05], "C112": [10.47, 1.13, 10.76]}}, {"charge": "−1", "unpaired_electrons": 0, "carriers": "on or beside the defect", "lowest_of_the_charges_tried_at_fermi_levels": "above 3.83 eV", "formation_energy_in_r2scan_ev": 9.28, "correction_included_in_hse06_ev": 0.17, "bonds_of_the_added_C": "O at 1.28, O at 1.29, Al at 2.05 Å", "other_minima": [{"uncorrected_energy_over_this_in_hse06_ev": 0.19, "unpaired_electrons": 0}], "unpaired_electrons_tried_in_either_method": [0, 2], "starts": {"HSE06": 2, "r²SCAN": 25}, "largest_force_ev_per_angstrom": 0.018, "relaxed_positions_of_atoms_that_moved_over_0.15_angstrom": {"Al2": [7.83, 3.89, 3.3], "Al3": [4.23, 4.73, 6.17], "Al5": [4.75, 5.24, 3.37], "Al7": [3.63, 10.43, 3.36], "Al8": [9.79, 6.58, 6.15], "Al10": [3.56, 3.36, 10.42], "Al11": [9.52, 4.24, 1.02], "Al13": [7.41, 6.4, 1.51], "Al15": [0.52, 9.15, 3.5], "Al17": [7.16, 5.82, 5.39], "Al20": [9.48, 8.52, 0.81], "Al24": [1.65, 5.53, 1.29], "Al27": [10.23, 3.92, 5.31], "Hf28": [7.72, 8.44, 7.19], "Hf30": [1.53, 2.15, 1.25], "Hf32": [6.75, 3.54, 10.39], "Hf34": [7.32, 0.18, 9.93], "Hf35": [8.52, 1.07, 2.1], "Hf36": [7.81, 6.27, 9.32], "Hf37": [5.15, 1.99, 2.36], "Hf39": [10.33, 4.09, 8.82], "O43": [7.87, 4.73, 1.74], "O45": [2.24, 9.17, 3.15], "O46": [3.71, 5.87, 7.34], "O48": [5.09, 3.11, 0.61], "O50": [1.88, 4.29, 8.65], "O51": [10.43, 0.96, 0.63], "O52": [0.93, 7.01, 5.43], "O54": [4.09, 3.54, 3.37], "O58": [9.38, 0.78, 9.5], "O59": [10.38, 4.96, 6.68], "O60": [0.89, 10.11, 7.63], "O61": [8.65, 6.84, 4.71], "O62": [2.52, 3.94, 1.09], "O63": [0.04, 5.23, 1.65], "O64": [8.95, 2.88, 7.82], "O65": [8.5, 10.01, 0.63], "O66": [6.79, 4.52, 8.6], "O67": [0.25, 3.04, 10.79], "O68": [7.68, 1.94, 0.37], "O69": [8.62, 4.34, 10.24], "O70": [10.22, 0.49, 3.15], "O71": [5.96, 4.42, 6.08], "O73": [7.11, 7.75, 2.59], "O77": [8.05, 10.43, 7.75], "O79": [4.69, 9.04, 2.94], "O81": [4.07, 2.86, 8.71], "O84": [2.07, 6.57, 2.74], "O87": [0.48, 9.71, 5.19], "O88": [2.67, 1.67, 10.46], "O91": [8.52, 4.19, 4.9], "O94": [9.76, 8.5, 2.65], "O95": [8.53, 8.29, 9.12], "O100": [3.25, 0.75, 1.88], "O101": [6.42, 5.89, 0.07], "O107": [7.55, 10.2, 3.14], "O110": [6.46, 5.18, 3.73], "O111": [9.4, 2.94, 2.34], "C112": [10.47, 0.82, 10.18]}}]}